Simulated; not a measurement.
{"formula": "CsNaCeCl6", "space_group": "P-31c", "property": "Bader charges", "method": {"name": "r²SCAN+rVV10, with Bader's analysis of the density", "program": "our DFT code", "known_error": "In our tests on over 100 crystals, our DFT code's and VASP's mean charges of an element differed by 0.01 e in the median, and by about 0.3 e at most, in perchlorates, where our DFT code's match a calculation with all the electrons."}, "notes": ["A Bader charge is not an oxidation state: in a salt it's usually smaller, and in an alloy it also counts how the atoms share the space.", "Our own script averages the atoms' charges, and gives any maximum of the density on a bond between two like atoms of a non-metal or metalloid to those atoms.", "The remaining notes are on the crystal's structure and ground state.", "The gap of a halide in r²SCAN+rVV10 is typically 25 to 35% too narrow, by our tests."], "structure": {"cell": {"a": 7.056, "c": 14.892}, "sites": [["Cs", "2b", 0, 0, 0], ["Na", "2c", "1/3", "2/3", 0.25], ["Ce", "2d", "2/3", "1/3", 0.25], ["Cl", "12i", 0.0148, 0.3809, 0.6474]], "relaxed_in": "r²SCAN+rVV10", "starting_structure": "a calculated one from the Alexandria database"}, "values": {"mean_charges_e": {"Cs": 0.9, "Na": 0.88, "Ce": 2.22, "Cl": -0.67}, "mean_basin_volumes_Å3": {"Cs": 39.4, "Na": 9.0, "Ce": 17.6, "Cl": 36.4}}, "ground_state": {"method": "r²SCAN+rVV10", "program": "our DFT code", "energy_above_hull_meV_per_atom": 44, "magnetic_order": "none"}, "notes_on_the_results": {"notes": ["The basins leave out 11% of the cell, where the density is under 0.001 electrons per bohr³."]}, "run_times": {"this_property": ["Our DFT code, r²SCAN+rVV10 single point with Bader charges (18 atoms, 75 k-points): 36 s on 16 vCPUs (Intel Xeon)."]}}